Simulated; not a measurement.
{"formula": "YbSe", "space_group": "Fm-3m", "property": "formation and cohesive energy", "units": {"formation energy": "eV per atom", "cohesive energy": "eV per atom"}, "notes": ["The measured volume is a single paper's, mostly at room temperature, and other papers' can differ from it by 1 or 2%.", "These energies are for 0 K, without zero-point motion, and without spin–orbit coupling unless their method names it.", "The starting structure is a measured one from the Crystallography Open Database, with 2 atoms in the primitive cell.", "A method without structure_from relaxed the crystal itself. Its time sums all of its runs on this crystal, with any search of magnetic orders. A method with structure_from starts from that ground state, whose runs its time leaves out, and so does one with relaxed_again_from, which then relaxes the crystal by its own method. Runs on elements and free atoms, which many crystals share, are mostly left out too. Machines differ, so like runs' times can differ severalfold. K-points are counted before symmetry."], "calculated": {"the local density approximation": [{"method": "LDA", "program": "our DFT code", "notes": ["Its PAW files were made for PBE, and in tests two programs' LDA formation energies typically differed by 0.01 eV per atom, and by 0.02 in oxides."], "values": {"formation energy": -2.042}, "volume_above_measured_percent": -10.7, "vCPU_hours": 0.027, "longest_run": "Our DFT code, LDA relaxation (2 atoms, 12×12×12 k-mesh, 5 steps): 9 s on 4 vCPUs (AMD EPYC)"}], "GGAs": [{"method": "AM05", "program": "VASP 6.6.1", "values": {"formation energy": -1.945}, "volume_above_measured_percent": -6.5}, {"method": "BLYP", "program": "our DFT code", "values": {"formation energy": -1.942}, "volume_above_measured_percent": 6.8, "vCPU_hours": 0.027, "longest_run": "Our DFT code, BLYP relaxation (2 atoms, 12×12×12 k-mesh, 4 steps): 7 s on 4 vCPUs (AMD EPYC)"}, {"method": "PBE", "program": "VASP 6.6.1", "values": {"formation energy": -1.922}, "volume_above_measured_percent": -0.9}, {"method": "PBE", "program": "our DFT code", "values": {"formation energy": -1.928}, "volume_above_measured_percent": -0.5, "vCPU_hours": 0.031, "longest_run": "Our DFT code, PBE relaxation (2 atoms, 12×12×12 k-mesh, 5 steps): 10 s on 4 vCPUs (AMD EPYC)"}, {"method": "PBEsol", "program": "our DFT code", "values": {"formation energy": -1.991}, "volume_above_measured_percent": -6.9, "vCPU_hours": 0.026, "longest_run": "Our DFT code, PBEsol relaxation (2 atoms, 12×12×12 k-mesh, 5 steps): 7 s on 4 vCPUs (AMD EPYC)"}, {"method": "PBEsol", "program": "VASP 6.6.1", "values": {"formation energy": -1.986}, "volume_above_measured_percent": -7.3}, {"method": "revPBE", "program": "our DFT code", "values": {"formation energy": -1.857}, "volume_above_measured_percent": 3.2, "vCPU_hours": 0.036, "longest_run": "Our DFT code, revPBE relaxation (2 atoms, 16×16×16 k-mesh, 4 steps): 9 s on 4 vCPUs (AMD EPYC)"}, {"method": "RPBE", "program": "our DFT code", "values": {"formation energy": -1.834}, "volume_above_measured_percent": 4.7, "vCPU_hours": 0.028, "longest_run": "Our DFT code, RPBE relaxation (2 atoms, 16×16×16 k-mesh, 3 steps): 7 s on 4 vCPUs (AMD EPYC)"}], "GGAs with dispersion forces": [{"method": "BEEF-vdW", "program": "VASP 6.6.1", "values": {"formation energy": -1.927}, "volume_above_measured_percent": 4.6}, {"method": "optB86b-vdW", "program": "VASP 6.6.1", "values": {"formation energy": -2.003}, "volume_above_measured_percent": -3.9}, {"method": "optB88-vdW", "program": "VASP 6.6.1", "values": {"formation energy": -2.023}, "volume_above_measured_percent": -1.6}, {"method": "PBE+D3", "program": "our DFT code", "values": {"formation energy": -2.01}, "volume_above_measured_percent": -5.6, "vCPU_hours": 0.03, "longest_run": "Our DFT code, PBE+D3 relaxation (2 atoms, 12×12×12 k-mesh, 5 steps): 10 s on 4 vCPUs (AMD EPYC)"}, {"method": "rev-vdW-DF2", "program": "VASP 6.6.1", "values": {"formation energy": -1.989}, "volume_above_measured_percent": -3.6}, {"method": "revPBE+D3", "program": "our DFT code", "values": {"formation energy": -2.037}, "volume_above_measured_percent": -6.8, "vCPU_hours": 0.033, "longest_run": "Our DFT code, revPBE+D3 relaxation (2 atoms, 12×12×12 k-mesh, 5 steps): 10 s on 4 vCPUs (AMD EPYC)"}, {"method": "rVV10", "program": "VASP 6.6.1", "values": {"formation energy": -1.908}, "volume_above_measured_percent": 0.3}, {"method": "vdW-DF-cx", "program": "VASP 6.6.1", "values": {"formation energy": -2.01}, "volume_above_measured_percent": -5.7}, {"method": "vdW-DF2", "program": "VASP 6.6.1", "values": {"formation energy": -1.93}, "volume_above_measured_percent": 9.3}, {"method": "vdW-DF3-opt2", "program": "VASP 6.6.1", "values": {"formation energy": -1.991}, "volume_above_measured_percent": -4.3}], "meta-GGAs": [{"method": "LAK", "program": "VASP 6.6.1", "values": {"formation energy": -2.115}, "volume_above_measured_percent": 2.3}, {"method": "MS2", "program": "VASP 6.6.1", "values": {"formation energy": -2.039}, "volume_above_measured_percent": -5.4}, {"method": "OFR2", "program": "VASP 6.6.1", "notes": ["In our tests this functional took one or more elements, which it isn't run on, to energies that seem too low by over 0.1 eV per atom. A compound could do the same."], "values": {"formation energy": -2.108}, "volume_above_measured_percent": -6.5}, {"method": "revTPSS", "program": "VASP 6.6.1", "notes": ["In our tests this functional took one or more elements, which it isn't run on, to energies that seem too low by over 0.1 eV per atom. A compound could do the same."], "values": {"formation energy": -2.066}, "volume_above_measured_percent": -5.5}, {"method": "r²SCAN", "program": "our DFT code", "values": {"formation energy": -2.265, "cohesive energy": 4.54}, "volume_above_measured_percent": -2.2, "vCPU_hours": 0.077, "longest_run": "Our DFT code, r²SCAN relaxation (2 atoms, 16×16×16 k-mesh, 4 steps): 21 s on 4 vCPUs (Intel Xeon)"}, {"method": "r²SCAN", "program": "VASP 6.6.1", "values": {"formation energy": -2.258, "cohesive energy": 4.56}, "volume_above_measured_percent": -2.9}, {"method": "r²SCAN", "program": "ABINIT 10.8.3", "values": {"formation energy": -2.196}, "volume_above_measured_percent": -1.6}, {"method": "r²SCAN+D3", "program": "our DFT code", "values": {"formation energy": -2.31}, "volume_above_measured_percent": -4.4, "vCPU_hours": 0.058, "longest_run": "Our DFT code, r²SCAN+D3 relaxation (2 atoms, 16×16×16 k-mesh, 4 steps): 15 s on 4 vCPUs (AMD EPYC)"}, {"method": "r²SCAN+D4", "program": "our DFT code", "values": {"formation energy": -2.289}, "volume_above_measured_percent": -3.4, "vCPU_hours": 0.059, "longest_run": "Our DFT code, r²SCAN+D4 relaxation (2 atoms, 12×12×12 k-mesh, 7 steps): 19 s on 4 vCPUs (AMD EPYC)"}, {"method": "r²SCAN+rVV10", "program": "our DFT code", "values": {"formation energy": -2.295, "cohesive energy": 4.77}, "volume_above_measured_percent": -4.2, "vCPU_hours": 0.1, "longest_run": "Our DFT code, r²SCAN+rVV10 relaxation (2 atoms, 16×16×16 k-mesh, 4 steps): 25 s on 4 vCPUs (Intel Xeon)"}, {"method": "r²SCAN-L", "program": "VASP 6.6.1", "notes": ["In our tests this functional took one or more elements, which it isn't run on, to energies that seem too low by over 0.1 eV per atom. A compound could do the same."], "values": {"formation energy": -2.129}, "volume_above_measured_percent": -1.5}, {"method": "SCAN", "program": "VASP 6.6.1", "values": {"formation energy": -2.173}, "volume_above_measured_percent": -4.3}, {"method": "r²SCAN+rVV10, corrected for spin–orbit coupling", "program": "our DFT code", "structure_from": "r²SCAN+rVV10", "spin_orbit_shift_from": {"formation energy": "r²SCAN+rVV10+SOC in our DFT code"}, "values": {"formation energy": -2.273}, "vCPU_hours": 0.042, "longest_run": "Our DFT code, r²SCAN+rVV10+SOC single point with density of states (2 atoms, 14×14×14 k-mesh): 38 s on 4 vCPUs (Intel Xeon)"}, {"method": "r²SCAN, corrected for spin–orbit coupling", "program": "our DFT code", "structure_from": "r²SCAN", "spin_orbit_shift_from": {"formation energy": "r²SCAN+SOC in our DFT code"}, "values": {"formation energy": -2.243}, "vCPU_hours": 0.042, "longest_run": "Our DFT code, r²SCAN+SOC single point with density of states (2 atoms, 14×14×14 k-mesh): 38 s on 4 vCPUs (Intel Xeon)"}], "hybrid functionals": [{"method": "B3LYP", "program": "our DFT code", "values": {"formation energy": -2.193}, "volume_above_measured_percent": 9.4, "vCPU_hours": 0.87, "longest_run": "Our DFT code, B3LYP relaxation (2 atoms, 1,024 k-points, 5 steps): 2.6 min on 16 vCPUs (Intel Xeon)"}, {"method": "HSE06", "program": "our DFT code", "values": {"formation energy": -2.162}, "volume_above_measured_percent": 5.0, "vCPU_hours": 0.87, "longest_run": "Our DFT code, HSE06 relaxation (2 atoms, 1,024 k-points, 5 steps): 2.6 min on 16 vCPUs (AMD EPYC)"}, {"method": "HSE06+D3", "program": "our DFT code", "values": {"formation energy": -2.303}, "volume_above_measured_percent": -1.8, "vCPU_hours": 0.74, "longest_run": "Our DFT code, HSE06+D3 relaxation (2 atoms, 1,024 k-points, 4 steps): 2.3 min on 16 vCPUs (Intel Xeon)"}, {"method": "HSEsol", "program": "our DFT code", "values": {"formation energy": -2.214}, "volume_above_measured_percent": 0.7, "vCPU_hours": 0.55, "longest_run": "Our DFT code, HSEsol relaxation (2 atoms, 1,024 k-points, 4 steps): 90 s on 16 vCPUs (AMD EPYC)"}, {"method": "PBE0", "program": "our DFT code", "values": {"formation energy": -2.184}, "volume_above_measured_percent": 5.0, "vCPU_hours": 0.95, "longest_run": "Our DFT code, PBE0 relaxation (2 atoms, 1,024 k-points, 5 steps): 2.8 min on 16 vCPUs (Intel Xeon)"}, {"method": "r²SCAN0", "program": "our DFT code", "values": {"formation energy": -2.407}, "volume_above_measured_percent": 3.8, "vCPU_hours": 0.9, "longest_run": "Our DFT code, r²SCAN0 relaxation (2 atoms, 1,024 k-points, 5 steps): 2.6 min on 16 vCPUs (Intel Xeon)"}, {"method": "r²SCANh", "program": "our DFT code", "values": {"formation energy": -2.331}, "volume_above_measured_percent": 1.1, "vCPU_hours": 0.78, "longest_run": "Our DFT code, r²SCANh relaxation (2 atoms, 1,024 k-points, 4 steps): 2.0 min on 16 vCPUs (Intel Xeon)"}, {"method": "HSE06, corrected for spin–orbit coupling", "program": "our DFT code", "structure_from": "HSE06", "spin_orbit_shift_from": {"formation energy": "r²SCAN+SOC in our DFT code"}, "values": {"formation energy": -2.13}, "vCPU_hours": 0.041, "longest_run": "Our DFT code, r²SCAN+SOC single point with density of states (2 atoms, 14×14×14 k-mesh): 37 s on 4 vCPUs (Intel Xeon)"}]}, "notes_on_the_results": {"notes_on_several_methods": [{"methods": ["r²SCAN", "r²SCAN+D3", "r²SCAN+D4", "r²SCAN+rVV10", "r²SCAN+rVV10, corrected for spin–orbit coupling", "r²SCAN, corrected for spin–orbit coupling"], "note": "r²SCAN binds trivalent Yb too weakly, by about 0.6 eV for each Yb atom beyond its usual error, and a compound of divalent Yb too weakly as well, in our tests against measurement."}]}}